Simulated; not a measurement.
{"material": "amorphous Zr₀.₉Si₀.₁O₁.₂₂N₀.₅₂ on monolayer MoS₂", "family": "amorphous insulators on monolayer channels", "design": {"channel": "MoS2", "host": "Zr", "guest": "Si", "share": 0.1, "nitrogen": 0.3}, "what": "one periodic stack of amorphous Zr₀.₉Si₀.₁O₁.₂₂N₀.₅₂ and monolayer MoS₂, with two interfaces", "formula": "Mo12Zr36H8N22O51S24Si4", "method": "A stack is periodic, with one perfect trigonal prismatic sheet of 12 formula units between the two faces of a film of the insulator. The film was melted and quenched alone by the learned potential PET-MAD, with every mass set to 25 u, and four hydrogens on each face, which extra anions balance (two H₂O in an oxide). Restraints kept it within 21 Å, the anions apart, and each hydrogen on an anion near its face. That potential, with D3's dispersion, laid the sheet on the film and set the stack's height. Then r²SCAN+rVV10 relaxed its atoms for up to about eight steps at Γ, and r²SCAN at one other k-point lined up the sheet and the film's middle by the potentials at their atoms. The insulator's edges are medians over 6 cells of the glass alone, which PET-MAD quenched and r²SCAN relaxed. They are from PBE0 with 1/ε∞ of exact exchange, in one snapshot of PET-MAD's zero-point and 300 K vibrations. The sheet is cut from the 2H crystal, as r²SCAN+rVV10 relaxes that. Its edges are the free sheet's in HSE06, each moved as spin–orbit coupling moves r²SCAN's. The code is our DFT code, but for the crystal, the spin–orbit shifts and the glass's ε∞, which are VASP's.", "check_against_measurements": {"summary": "This method failed its check, against 20 barriers for holes by photoemission on MoS₂ and WS₂ of one or more layers. A change of insulator was 1.31 eV off (root mean square), where 0.5 was allowed and predicting no change gives 1.28. The values were 1.0 eV off, and the worst, one each of TiO₂ and ZnO, 2.5 eV. Three changes of channel on silica were 0.95 eV off, against 0.57. Six conduction edges by internal photoemission were from 0.4 eV too low to 1.4 eV too high. These figures are from before hydrogen was tethered to the anions in the melt. The channel's gap, which the barrier for electrons subtracts, is unchecked, as are the density, the permittivity and the bonds.", "properties": {}}, "caveats": ["The barriers rest on the dipoles of the film's faces, which the potential and the assumed amount of hydrogen set, and the standard errors leave that out. The potential feels no long-range field, and nothing keeps a film unpolarised. So a stack's barriers are for the film's middle, between faces whose own can differ by 2 eV. An insulator that is grown on a sheet may meet it quite differently, and its screening of the sheet's gap isn't included.", "A stack has a gap if r²SCAN gives it over 0.3 eV at its one k-point. The others are averaged in, and the mean is unsound if they are the majority.", "By our own rule, a cell is partly crystallised if its cations' strongest Bragg peak is over half a perfect crystal's. Glassy ones have 0.15 to 0.4 of it, and some lie between.", "The hybrid's gaps of these glasses can miss those of real films by about 2 eV either way. Silica's is 9.9 eV against a measured 8.9 (Afanas'ev and Stesmans, 2000).", "The quick quench leaves defects in some films, such as molecules of water, or silicon with under four anions."], "against_photoemission": "This very pair wasn't compared. In the check's ZrO₂ on monolayer MoS₂, the barrier for holes is 1.51 eV below one group's measured value. In the check's ZrO₂ on multilayer MoS₂, the barrier for holes is 0.23 eV above one group's measured value. Those two groups' measurements conflict by about 1.7 eV, once the calculated change with thickness is allowed for. Nitrogen moves the valence edge, and this design may miss by another amount.", "this_stack": {"electron_barrier_ev": 1.841, "hole_barrier_ev": 0.13, "r2scan_gap_at_one_k_point_ev": 1.347}, "mean_of_all_stacks": {"electron_barrier_ev": 1.735, "hole_barrier_ev": 0.237, "percent_with_a_gap": 100.0}, "partly_crystallised": false, "strongest_bragg_peak_of_the_cations": 0.317, "closest_pair_across_without_hydrogen": {"atoms": "S–O", "angstrom": 2.88}, "hydrogens_on_no_anion": 0, "oxygens_with_two_or_more_hydrogens": 1, "silicons_with_under_four_anions": 0, "quench_ps": 13.8, "structure_from_learned_potential": {"lattice_angstrom": [[11.0, 0.0, 0.0], [-5.5, 9.526, 0.0], [0.0, 0.0, 24.108]], "sites_fractional": [["Mo", 0.1629, 0.6811, 0.0605], ["S", 0.829, 0.3478, 0.9959], ["S", 0.8297, 0.3497, 0.1244], ["Mo", 0.3334, 0.0142, 0.0609], ["S", 0.9963, 0.6808, 0.9957], ["S", 0.996, 0.6816, 0.1247], ["Mo", 0.1636, 0.185, 0.0598], ["S", 0.8292, 0.8471, 0.9956], ["S", 0.8283, 0.847, 0.1248], ["Mo", 0.3298, 0.5148, 0.0597], ["S", 0.9954, 0.1809, 0.9954], ["S", 0.9959, 0.1813, 0.1245], ["Mo", 0.4956, 0.847, 0.0606], ["S", 0.1626, 0.5149, 0.9956], ["S", 0.1635, 0.5146, 0.1246], ["Mo", 0.4961, 0.3488, 0.0599], ["S", 0.166, 0.0148, 0.9986], ["S", 0.1628, 0.0162, 0.122], ["Mo", 0.6622, 0.6806, 0.0599], ["S", 0.3301, 0.3488, 0.9951], ["S", 0.3301, 0.3497, 0.1244], ["Mo", 0.8291, 0.0137, 0.0603], ["S", 0.4965, 0.6821, 0.9952], ["S", 0.4958, 0.6804, 0.1244], ["Mo", 0.6627, 0.1815, 0.0607], ["S", 0.3301, 0.8473, 0.9961], ["S", 0.3295, 0.8466, 0.1255], ["Mo", 0.829, 0.5151, 0.0601], ["S", 0.4971, 0.1815, 0.9959], ["S", 0.4963, 0.1838, 0.125], ["Mo", 0.9935, 0.8451, 0.0601], ["S", 0.6629, 0.5148, 0.9954], ["S", 0.6621, 0.515, 0.1245], ["Mo", 0.9961, 0.3481, 0.0601], ["S", 0.6622, 0.0142, 0.9962], ["S", 0.6629, 0.0145, 0.1254], ["O", 0.6136, 0.6572, 0.2827], ["Si", 0.9625, 0.7002, 0.7736], ["Zr", 0.8316, 0.2379, 0.5262], ["O", 0.3054, 0.7176, 0.7096], ["O", 0.2967, 0.5637, 0.312], ["O", 0.3377, 0.4234, 0.6152], ["O", 0.2795, 0.6647, 0.431], ["O", 0.8604, 0.5849, 0.5992], ["N", 0.7224, 0.9926, 0.3137], ["O", 0.9055, 0.8689, 0.6692], ["N", 0.5946, 0.8897, 0.476], ["Zr", 0.0572, 0.5687, 0.4384], ["O", 0.5535, 0.5673, 0.8453], ["Zr", 0.1351, 0.8682, 0.5346], ["N", 0.31, 0.9513, 0.7207], ["O", 0.0906, 0.7135, 0.8123], ["O", 0.5342, 0.757, 0.3735], ["Si", 0.0108, 0.2884, 0.4263], ["Zr", 0.309, 0.3049, 0.4522], ["O", 0.7207, 0.7961, 0.5866], ["O", 0.3708, 0.3176, 0.274], ["O", 0.0667, 0.9984, 0.8849], ["N", 0.8632, 0.5836, 0.4294], ["Zr", 0.2766, 0.2049, 0.6124], ["O", 0.914, 0.7972, 0.5083], ["Zr", 0.7648, 0.865, 0.4964], ["O", 0.8412, 0.0703, 0.6628], ["N", 0.9366, 0.3533, 0.5946], ["Zr", 0.6808, 0.3707, 0.403], ["O", 0.8836, 0.2876, 0.249], ["O", 0.4189, 0.694, 0.5405], ["N", 0.6596, 0.1956, 0.6868], ["Zr", 0.3095, 0.5362, 0.6824], ["O", 0.5092, 0.2913, 0.7785], ["O", 0.8041, 0.5838, 0.789], ["O", 0.5006, 0.6741, 0.6466], ["O", 0.1296, 0.7258, 0.3691], ["O", 0.9973, 0.142, 0.795], ["N", 0.1156, 0.9946, 0.5974], ["Zr", 0.8942, 0.2712, 0.6743], ["O", 0.306, 0.8473, 0.287], ["Zr", 0.3463, 0.0276, 0.4233], ["O", 0.8397, 0.1662, 0.4387], ["O", 0.0479, 0.6524, 0.5196], ["Zr", 0.6998, 0.1531, 0.2859], ["O", 0.7407, 0.3575, 0.4928], ["O", 0.2924, 0.0672, 0.3482], ["O", 0.1134, 0.3034, 0.2569], ["O", 0.3537, 0.6792, 0.8271], ["Zr", 0.5922, 0.4988, 0.7735], ["N", 0.6489, 0.5449, 0.6873], ["O", 0.3759, 0.4489, 0.7419], ["O", 0.1592, 0.9712, 0.2429], ["Zr", 0.4609, 0.4942, 0.3199], ["Zr", 0.9277, 0.963, 0.8308], ["O", 0.0176, 0.7034, 0.7095], ["O", 0.9762, 0.8568, 0.7746], ["O", 0.4615, 0.9499, 0.3887], ["Si", 0.3229, 0.8495, 0.6674], ["O", 0.193, 0.1384, 0.697], ["O", 0.2164, 0.3937, 0.8349], ["Zr", 0.1085, 0.9159, 0.6805], ["O", 0.3555, 0.9614, 0.5126], ["Zr", 0.6876, 0.4153, 0.6447], ["Zr", 0.4833, 0.9013, 0.545], ["N", 0.6094, 0.4509, 0.5627], ["Zr", 0.9583, 0.8055, 0.4128], ["N", 0.1048, 0.3685, 0.7065], ["Zr", 0.6963, 0.7474, 0.6778], ["O", 0.7379, 0.8959, 0.8625], ["Zr", 0.8036, 0.5773, 0.5171], ["N", 0.1219, 0.2279, 0.4227], ["O", 0.3341, 0.4612, 0.5062], ["N", 0.4787, 0.2396, 0.4419], ["O", 0.6344, 0.7439, 0.7569], ["O", 0.6055, 0.4412, 0.3486], ["N", 0.037, 0.3905, 0.4867], ["O", 0.873, 0.4474, 0.6861], ["Si", 0.5591, 0.1101, 0.6295], ["O", 0.626, 0.645, 0.4927], ["Zr", 0.6698, 0.998, 0.3998], ["O", 0.6867, 0.2101, 0.3625], ["Zr", 0.9306, 0.0142, 0.6057], ["Zr", 0.7469, 0.8214, 0.3268], ["Zr", 0.5275, 0.2487, 0.5311], ["N", 0.8069, 0.8736, 0.4109], ["N", 0.4811, 0.9811, 0.81], ["Zr", 0.4529, 0.6553, 0.4541], ["N", 0.6285, 0.1311, 0.5627], ["Zr", 0.2907, 0.7972, 0.7883], ["N", 0.47, 0.2044, 0.6234], ["Zr", 0.0263, 0.5891, 0.634], ["Zr", 0.1739, 0.2702, 0.7535], ["N", 0.0093, 0.4039, 0.3774], ["Zr", 0.5609, 0.7424, 0.832], ["Zr", 0.3519, 0.1289, 0.2743], ["O", 0.9348, 0.8092, 0.3258], ["O", 0.0929, 0.2212, 0.5911], ["O", 0.8537, 0.0562, 0.5358], ["O", 0.5298, 0.1386, 0.2535], ["Zr", 0.0987, 0.7798, 0.2912], ["Zr", 0.3433, 0.7531, 0.349], ["O", 0.3223, 0.2161, 0.53], ["O", 0.1978, 0.5639, 0.6159], ["N", 0.0286, 0.5866, 0.2603], ["Zr", 0.5, 0.1225, 0.7482], ["N", 0.4751, 0.9309, 0.6329], ["Zr", 0.5161, 0.583, 0.5722], ["O", 0.416, 0.4836, 0.4032], ["N", 0.1457, 0.9318, 0.451], ["N", 0.1835, 0.8058, 0.6244], ["Zr", 0.1532, 0.4117, 0.5606], ["Zr", 0.0817, 0.4438, 0.2972], ["H", 0.9779, 0.5501, 0.2235], ["H", 0.9369, 0.248, 0.2318], ["H", 0.2018, 0.3039, 0.2554], ["H", 0.1351, 0.9727, 0.2039], ["H", 0.5326, 0.0102, 0.8469], ["H", 0.143, 0.3652, 0.862], ["H", 0.2695, 0.4979, 0.8342], ["H", 0.118, 0.9963, 0.9169]]}, "structure_after_r2scan": {"lattice_angstrom": [[11.0, 0.0, 0.0], [-5.5, 9.526, 0.0], [0.0, 0.0, 24.108]], "sites_fractional": [["Mo", 0.1866, 0.7379, 0.0604], ["S", 0.8525, 0.4043, 0.9951], ["S", 0.8532, 0.4048, 0.1242], ["Mo", 0.3548, 0.0717, 0.0611], ["S", 0.0205, 0.739, 0.9953], ["S", 0.0196, 0.7379, 0.125], ["Mo", 0.1874, 0.2397, 0.0596], ["S", 0.8532, 0.9038, 0.9958], ["S", 0.8532, 0.9047, 0.1253], ["Mo", 0.3534, 0.5714, 0.0597], ["S", 0.0196, 0.2372, 0.9946], ["S", 0.0203, 0.2383, 0.1242], ["Mo", 0.5199, 0.9043, 0.0605], ["S", 0.1866, 0.5718, 0.995], ["S", 0.1865, 0.5703, 0.1247], ["Mo", 0.52, 0.405, 0.0599], ["S", 0.1897, 0.0723, 0.9966], ["S", 0.1875, 0.0746, 0.1245], ["Mo", 0.6866, 0.7378, 0.0603], ["S", 0.3541, 0.4056, 0.9947], ["S", 0.3535, 0.4055, 0.1247], ["Mo", 0.8533, 0.071, 0.06], ["S", 0.5205, 0.7385, 0.995], ["S", 0.5195, 0.7371, 0.1251], ["Mo", 0.6864, 0.2378, 0.0603], ["S", 0.3535, 0.9049, 0.9958], ["S", 0.3533, 0.9037, 0.1257], ["Mo", 0.8532, 0.5716, 0.0598], ["S", 0.5198, 0.2373, 0.9955], ["S", 0.5209, 0.2397, 0.1252], ["Mo", 0.0203, 0.9051, 0.0604], ["S", 0.6867, 0.5718, 0.995], ["S", 0.6866, 0.571, 0.1249], ["Mo", 0.0198, 0.4044, 0.0596], ["S", 0.6862, 0.0708, 0.9955], ["S", 0.687, 0.0712, 0.1253], ["O", 0.6006, 0.634, 0.2836], ["Si", 0.9559, 0.682, 0.7748], ["Zr", 0.8252, 0.2218, 0.526], ["O", 0.2972, 0.6993, 0.7089], ["O", 0.295, 0.5552, 0.3099], ["O", 0.3316, 0.4061, 0.6148], ["O", 0.2787, 0.6577, 0.4302], ["O", 0.8495, 0.5734, 0.6014], ["N", 0.7126, 0.9755, 0.3124], ["O", 0.899, 0.8567, 0.6732], ["N", 0.5902, 0.877, 0.4755], ["Zr", 0.0569, 0.5556, 0.438], ["O", 0.5434, 0.5532, 0.8457], ["Zr", 0.1265, 0.8446, 0.5355], ["N", 0.3025, 0.933, 0.7205], ["O", 0.0807, 0.6892, 0.8143], ["O", 0.5299, 0.7478, 0.3736], ["Si", 0.0081, 0.2717, 0.4279], ["Zr", 0.3086, 0.2937, 0.4527], ["O", 0.7196, 0.7809, 0.5872], ["O", 0.3598, 0.2872, 0.2712], ["O", 0.0435, 0.9878, 0.8923], ["N", 0.8574, 0.5652, 0.4295], ["Zr", 0.2684, 0.1868, 0.6122], ["O", 0.9098, 0.7822, 0.5064], ["Zr", 0.7598, 0.8519, 0.4964], ["O", 0.8299, 0.0538, 0.6629], ["N", 0.9321, 0.3388, 0.5946], ["Zr", 0.6759, 0.353, 0.403], ["O", 0.885, 0.2749, 0.2493], ["O", 0.4169, 0.6816, 0.5402], ["N", 0.6522, 0.1801, 0.6874], ["Zr", 0.3043, 0.5208, 0.6817], ["O", 0.5028, 0.2738, 0.7796], ["O", 0.7963, 0.5679, 0.79], ["O", 0.4953, 0.6584, 0.6465], ["O", 0.1191, 0.669, 0.3563], ["O", 0.9884, 0.1227, 0.7936], ["N", 0.1055, 0.9747, 0.5975], ["Zr", 0.8873, 0.2549, 0.6742], ["O", 0.2964, 0.8517, 0.2881], ["Zr", 0.3403, 0.0119, 0.4241], ["O", 0.8365, 0.1494, 0.4401], ["O", 0.0349, 0.6277, 0.5253], ["Zr", 0.6994, 0.1418, 0.2854], ["O", 0.7322, 0.3397, 0.4938], ["O", 0.291, 0.0656, 0.3523], ["O", 0.1111, 0.291, 0.263], ["O", 0.3408, 0.6566, 0.8257], ["Zr", 0.5829, 0.4809, 0.7749], ["N", 0.6395, 0.5255, 0.6889], ["O", 0.3682, 0.4329, 0.7425], ["O", 0.1483, 0.9476, 0.2395], ["Zr", 0.4511, 0.4651, 0.3178], ["Zr", 0.9145, 0.9449, 0.8302], ["O", 0.0115, 0.6865, 0.7106], ["O", 0.9769, 0.842, 0.7785], ["O", 0.4536, 0.9372, 0.3887], ["Si", 0.3157, 0.832, 0.6668], ["O", 0.187, 0.1201, 0.6968], ["O", 0.2024, 0.3725, 0.8351], ["Zr", 0.1004, 0.8981, 0.6806], ["O", 0.3505, 0.9526, 0.515], ["Zr", 0.6786, 0.3981, 0.6456], ["Zr", 0.4781, 0.8874, 0.545], ["N", 0.6021, 0.4344, 0.5626], ["Zr", 0.943, 0.7823, 0.4133], ["N", 0.0983, 0.3503, 0.7055], ["Zr", 0.6901, 0.7291, 0.6781], ["O", 0.7266, 0.8809, 0.8631], ["Zr", 0.7966, 0.5597, 0.5179], ["N", 0.1178, 0.2077, 0.4258], ["O", 0.3317, 0.4491, 0.5059], ["N", 0.4769, 0.2275, 0.4434], ["O", 0.6319, 0.732, 0.7573], ["O", 0.5971, 0.4158, 0.3465], ["N", 0.0326, 0.377, 0.487], ["O", 0.8671, 0.4311, 0.6853], ["Si", 0.5524, 0.0931, 0.6301], ["O", 0.6215, 0.632, 0.4928], ["Zr", 0.6641, 0.9859, 0.3996], ["O", 0.6826, 0.1908, 0.3631], ["Zr", 0.9215, 0.996, 0.6071], ["Zr", 0.7329, 0.8029, 0.3269], ["Zr", 0.521, 0.2307, 0.5316], ["N", 0.7977, 0.8593, 0.4102], ["N", 0.4737, 0.9588, 0.8087], ["Zr", 0.4482, 0.6425, 0.4529], ["N", 0.6239, 0.1158, 0.5637], ["Zr", 0.279, 0.776, 0.7875], ["N", 0.4625, 0.1869, 0.6239], ["Zr", 0.0168, 0.5709, 0.6315], ["Zr", 0.1672, 0.2537, 0.7528], ["N", 0.0065, 0.3872, 0.3791], ["Zr", 0.5504, 0.7281, 0.8307], ["Zr", 0.3434, 0.0977, 0.2756], ["O", 0.924, 0.7853, 0.3256], ["O", 0.0852, 0.2032, 0.5922], ["O", 0.8463, 0.0399, 0.5372], ["O", 0.5272, 0.1231, 0.2528], ["Zr", 0.0814, 0.7541, 0.2879], ["Zr", 0.34, 0.7432, 0.346], ["O", 0.3128, 0.1963, 0.5295], ["O", 0.1935, 0.5484, 0.6155], ["N", 0.0196, 0.5681, 0.2527], ["Zr", 0.4913, 0.1043, 0.7479], ["N", 0.4692, 0.914, 0.6331], ["Zr", 0.5102, 0.5678, 0.5716], ["O", 0.4114, 0.4698, 0.4012], ["N", 0.1381, 0.8708, 0.4462], ["N", 0.1764, 0.7884, 0.6239], ["Zr", 0.1472, 0.3943, 0.5611], ["Zr", 0.0795, 0.4392, 0.2995], ["H", 0.9666, 0.5232, 0.2171], ["H", 0.9475, 0.2373, 0.24], ["H", 0.1959, 0.2839, 0.2626], ["H", 0.09, 0.9769, 0.2206], ["H", 0.5275, 0.9914, 0.8451], ["H", 0.1193, 0.3433, 0.8571], ["H", 0.2556, 0.4771, 0.8343], ["H", 0.1395, 0.0124, 0.8954]]}, "definitions": "The barrier for holes is the channel's valence edge less the insulator's, and that for electrons is the insulator's conduction edge less the channel's. By our own rule, the glass's valence edge passes over one filled level for every 20 anions, which in oxides usually puts it 0.2 to 0.7 eV under the highest, and with nitrogen can put it further. Its conduction edge passes over up to as many empty levels that are spread over fewer than ten atoms.", "run_times": ["r²SCAN and HSE06 on the channel in our DFT code, 2 runs (3 to 12 atoms): 8 to 30 s each on 16 vCPUs (AMD EPYC, Intel Xeon).", "melt, quench and vibrations of the glass with PET-MAD, 6 runs (104 atoms): 946 to 2,155 s each on 4 vCPUs (AMD EPYC, Intel Xeon).", "r²SCAN relaxation of the glass in our DFT code, 6 runs (104 atoms): 159 to 1,494 s each on 16 vCPUs (AMD EPYC, Intel Xeon).", "levels of the glass in our DFT code, once with HSE06 and twice with dielectric-dependent PBE0, 6 runs (104 atoms): 212 to 431 s each on 16 vCPUs (AMD EPYC).", "melt and quench of the film with PET-MAD, 16 runs (121 atoms): 1,319 to 2,194 s each on 4 vCPUs (AMD EPYC, Intel Xeon).", "relaxation of the sheet on the film with PET-MAD and D3, 16 runs (157 atoms): 412 to 979 s each on 4 vCPUs (AMD EPYC).", "r²SCAN+rVV10 relaxation of the stack in our DFT code, 16 runs (157 atoms): 68 to 267 s each on 16 vCPUs (AMD EPYC, Intel Xeon)."]}